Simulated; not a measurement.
{"formula": "CsCuPaTe3", "space_group": "Cmcm", "property": "magnetic ground state among collinear orders", "method": {"name": "r²SCAN+rVV10", "program": "dft", "known_error": "On compounds of Ce, Yb and the actinides in our tests, it told rightly whether a magnet has a net moment or is an antiferromagnet in 29 of 41, and gave moments to 30 of 43 that have no magnetic order. Its competing phases and elements may have used any of our builds. Put on one zero, their energies agreed within 0.13 meV per atom in nine of ten, but about one magnetic run in fifty ended in another state."}, "notes": ["The moments are spins alone, and a site's is that within a sphere whose radius is about 0.4 of its atom's shortest bond.", "The values with spin–orbit coupling rest on a further run, with no atom moved and the spins started along c. All the others leave it out.", "Few compounds of Pa have been made, so a missing competing phase is likelier than usual.", "A partly filled 5f shell has several states in r²SCAN, and a calculation can end in one that is up to 0.1 eV per atom above the lowest, with another gap and another ranking of the magnetic orders.", "The moments on protactinium are the spins alone, without the orbital moment, which opposes the spin and is usually as large or larger. The real moments on protactinium, and their order, may be quite different, or they may vanish.", "The fillings of the 5f orbitals in these states weren't compared, so some of the difference between them may not be a coupling of the spins.", "With moments on an open 5f shell, the gap in r²SCAN+rVV10 was typically one to two thirds of HSE06's in our tests, both without spin–orbit coupling, which may narrow them.", "With spin–orbit coupling a gap in r²SCAN+rVV10 is usually too narrow, so it needn't be nearer the real one than the gap without."], "caution": "Some of these results are doubtful; see the notes after them.", "values": {"magnetic_order": "antiferromagnetic", "kind_of_order_is_decided_in_this_method": true, "net_moment_μB_per_formula_unit": 0.0, "site_moments_μB": {"Pa": [1.06, -1.06]}, "with_spin_orbit": {"sizes_of_spin_moments_μB": {"Pa": 0.97}}, "without_it_on_the_same_k_points": {"sizes_of_spin_moments_μB": {"Pa": 1.06}}, "list_of_orders": [{"order": "the ground state's order (spins opposed in all of the Pa–Pa pairs at 4.28 Å, all at 5.73 Å and half at 8.74 Å)", "energy_meV_per_magnetic_atom": -41}, {"order": "spins opposed in all of the Pa–Pa pairs at 4.28 Å, half at 5.73 Å and half at 8.74 Å", "energy_meV_per_magnetic_atom": -40}, {"order": "spins opposed in all of the Pa–Pa pairs at 4.28 Å, none at 5.73 Å and half at 8.74 Å", "energy_meV_per_magnetic_atom": -38}, {"order": "parallel spins", "energy_meV_per_magnetic_atom": 0}]}, "structure": {"cell": {"a": 4.392, "b": 16.687, "c": 11.513}, "sites": [["Cs", "4c", 0, 0.2577, 0.25], ["Cu", "4c", 0, 0.5333, 0.25], ["Pa", "4a", 0, 0, 0], ["Te", "4c", 0, 0.9412, 0.25], ["Te", "8f", 0, 0.377, 0.5623]], "relaxed_in": "r²SCAN+rVV10", "starting_structure": "a calculated one from the Open Quantum Materials Database"}, "ground_state": {"method": "r²SCAN+rVV10", "program": "dft", "energy_above_hull_meV_per_atom": 0}, "notes_on_the_results": {"notes": ["By their coarse meshes of k-points, the list's energies can be several meV off.", "Spins are opposed in all of the Pa–Pa pairs at 4.39 Å and in all at 5.76 Å. The spins form alternating (112) layers, 3.4 Å apart. The pairs that Te bridges at over 140° are Pa–Te–Pa at 5.76 Å (142°), all opposed.", "This is the lowest state found from ten collinear starts. The list's distances and energies, per Pa, are from rougher runs with fewer k-points, on the structure relaxed from parallel spins. With the two compared states relaxed and with the full k-points, this state lies 67 meV per Pa below parallel spins. The list leaves out further states, from +0.2 up. In the list, the state at 0 is a metal.", "The ground state's band edges weren't searched for again with spin–orbit coupling, so its gap with that may be too wide."]}}